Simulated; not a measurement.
{"property": "how strain changes a hop's barrier", "host": "zircon-type HfSiO4", "formula": "HfSiO4", "defect": "an interstitial Fe", "symbol": "Fe_i", "method": "Plane-wave PAW DFT, in a supercell of 180 sites with one k-point away from Γ, Gaussian smearing of 0.01 eV and no symmetry, at 0 K and without vibrations, dispersion or spin–orbit coupling. The starts are the lowest form and the highest saddle of the lowest path for long-range travel that a search with elastic bands had found in r²SCAN, without strain and with an older build. r²SCAN relaxed the atoms to 0.005 eV/Å without strain, and to 0.01 at each strain of the series. The saddle, to twice those forces, came from a minimum-mode search that tested its curvature and order once but not its ends, and was mostly followed by relaxations across that mode and our own Newton steps along it. HSE06, PBEsol and DD-r²SCAN each moved the atoms again, without strain. Each method has its own lattice and elastic constants, and its cutoff's middle is 570 eV in r²SCAN, 510 eV in HSE06, 510 eV in PBEsol and 570 eV in DD-r²SCAN. DD-r²SCAN is a dielectric-dependent global hybrid on r²SCAN, whose 26.9% of exact exchange is the inverse of r²SCAN's optical permittivity. Each relaxed cell was searched for lower electronic states, with an open shell's net spin held. A strained one starts from the unstrained structure and magnetic order, so another form may come lower under strain. Dipoles come from the stress less the perfect supercell's, averaged over the defect's own symmetry.", "known_error": "This kind missed its check against measurements. The main methods missed five measured migration volumes, all small, by 93% of their mean size on average. Only one was in a host with a gap, germanium, where r²SCAN has the right sign but over twice the size. No saddle's anisotropy was checked. A migration volume can depend on the supercell's size, mostly in oxides and Ge. In r²SCAN a larger supercell changed 13 of 77 migration volumes by over 10% and 0.5 Å³, with a median of 19% among those. Ten of them were among the 32 in oxides, and two among the five in Ge.", "definitions": "Strain and stress are positive in tension. The conventional cell's a lies along x and its b in the plane of x and y, and tensors are listed as xx, yy, zz, yz, xz and xy. The elastic dipole is minus the formation energy's slope in the strain, with the atoms' chemical potentials fixed. The relaxation volume is that energy's slope in the pressure, where 1 Å³ is 6.24 meV/GPa. It's the crystal's change of volume at a fixed number of sites. An atom's listed neighbours are only its nearest, and may leave out bonds that are over about a tenth longer. The barrier is the saddle's energy over the lowest form's, which needn't lie beside it, and leaves out the defect's formation. The migration dipole is the saddle's less the mean over the lowest form's orientations, and a positive migration volume means that pressure raises the barrier. Under biaxial strain the crystal is a film on the named plane with a free face, and under uniaxial stress a bar along the named direction with free sides, both by linear elasticity. Slopes are for the printed orientation under each equivalent plane or direction. The series takes at each sign the one that lowers the energy most, as if the defect could turn, and does so for the form and the saddle separately, so it gives the easiest copy of this hop, which needn't be enough for long-range travel. The barrier's slopes hold only while a strain splits the lowest form's orientations by less than kT.", "notes": ["This charge needn't be the stable one at a given Fermi level.", "Without strain, one such path runs only along one line, or any equivalent one, and the search found none as low that spreads further.", "All the methods share a supercell and k-point that needn't have the host's symmetry. Where an unpaired electron has nearly equal orbitals to choose from, that can pick one or turn the dipole.", "In PBEsol the dipole of the lowest form has other axes than in r²SCAN, so that state has turned or taken another distortion.", "PBEsol has no value for the saddle, since its run didn't finish.", "At a biaxial strain of -2% in r²SCAN, the saddle may have changed its form, as an atom moved 0.32 Å and its energy is 27 meV lower than the stresses account for.", "At some strains the program doubted the state or energy of the saddle (changed_orbitals)."], "host_crystal": {"space_group": "I4_1/amd", "a_b_c_Å": {"r²SCAN": [6.581, 6.581, 5.971], "HSE06": [6.591, 6.591, 5.958], "PBEsol": [6.582, 6.582, 5.965], "DD-r²SCAN": [6.552, 6.552, 5.937]}, "volume_per_atom_Å3": {"r²SCAN": 10.78, "HSE06": 10.78, "PBEsol": 10.77, "DD-r²SCAN": 10.62}, "bulk_modulus_GPa": {"r²SCAN": 235, "HSE06": 231, "PBEsol": 226, "DD-r²SCAN": 248}, "elastic_constants_in_r²SCAN_GPa": {"C11": 448, "C12": 69, "C13": 156, "C33": 501, "C44": 117, "C66": 53}, "band_gap_eV": {"r²SCAN": 5.99, "HSE06": 7.24, "PBEsol": 5.37, "DD-r²SCAN": 8.67}, "gap_under_pressure_meV_per_GPa": {"r²SCAN": 24.8, "HSE06": 24.6, "PBEsol": 22.8, "DD-r²SCAN": 24.3}}, "lowest_form": {"charge": 0, "net_spin_μB": 2, "structure_in_r²SCAN": {"point_group_within_0.04_Å": "2", "in_words": "One Fe lies between the sites, with 4 O at 2.00 to 2.15 Å, 2 Si at 2.50 Å and 2 Hf at 2.54 Å. The largest moments, in μB, are 2.00 on Fe.", "nearest_atoms_Å": ["Fe 0.00 0.00 0.00", "O -1.93 0.44 0.32", "O 1.93 0.44 -0.32", "O 0.44 -1.74 1.18", "O -0.43 -1.74 -1.18", "Si 1.70 1.67 0.75", "Si -1.70 1.67 -0.75", "Hf 1.70 -1.72 -0.78", "Hf -1.70 -1.72 0.78"]}, "Bader_charges_and_volumes_in_r²SCAN": "Fe +0.54 e and 10.6 Å³; the perfect host's Hf +2.81 e and 9.4 Å³; the perfect host's O -1.53 e and 13.1 Å³; the perfect host's Si +3.32 e and 2.8 Å³", "elastic_dipole_eV": {"r²SCAN": [13.0, 10.8, 9.3, 0.0, -0.7, 0.0], "HSE06": [12.9, 10.6, 8.9, 0.0, -0.6, 0.0], "PBEsol": [10.3, 9.0, 9.0, 0.0, -2.2, 0.0], "DD-r²SCAN": [15.2, 12.4, 9.5, 0.0, 0.2, 0.0]}, "relaxation_volume_Å3": {"r²SCAN": 7.7, "HSE06": 7.7, "PBEsol": 6.7, "DD-r²SCAN": 8.3}}, "saddle": {"charge": 0, "net_spin_μB": 2, "structure_in_r²SCAN": {"point_group_within_0.04_Å": "1", "in_words": "One Fe lies between the sites, with 3 O at 1.94 to 2.06 Å, 1 O at 2.24 Å, 1 Si at 2.46 Å and 2 Hf at 2.48 to 2.58 Å. The largest moments, in μB, are 2.12 on Fe and -0.15 on Hf.", "nearest_atoms_Å": ["Fe 0.00 0.00 0.00", "O -0.26 1.79 -0.71", "O -1.73 -0.65 0.89", "O 1.96 -0.60 0.22", "O -0.31 -1.82 -1.26", "Si -1.59 -1.87 -0.21", "Hf 1.89 1.59 -0.24", "Hf -1.57 1.56 1.32"]}, "Bader_charges_and_volumes_in_r²SCAN": "Fe +0.57 e and 10.7 Å³", "elastic_dipole_eV": {"r²SCAN": [14.9, 13.4, 10.4, -0.4, -1.4, 1.1], "HSE06": [14.9, 13.2, 10.1, -0.6, -1.2, 0.4], "DD-r²SCAN": [18.0, 16.8, 11.2, -0.8, -0.6, -0.1]}, "relaxation_volume_Å3": {"r²SCAN": 9.1, "HSE06": 9.2, "DD-r²SCAN": 10.3}}, "hop": {"largest_moves_between_its_ends": "Fe by (-0.2, 0.3, -0.9) Å", "barrier_eV": {"r²SCAN": 0.43, "HSE06": 0.4, "DD-r²SCAN": 0.35}, "migration_dipole_eV": {"r²SCAN": [3.0, 1.5, 1.1, -0.4, -1.4, 1.1], "HSE06": [3.2, 1.5, 1.2, -0.6, -1.2, 0.4], "DD-r²SCAN": [4.2, 3.0, 1.6, -0.8, -0.6, -0.1]}, "migration_volume_Å3": {"r²SCAN": 1.4, "HSE06": 1.5, "DD-r²SCAN": 2.1}, "slopes_of_the_barrier": {"meV_per_%_of_biaxial_strain": {"(0 0 1)": {"r²SCAN": -38, "HSE06": -40, "DD-r²SCAN": -63}}, "meV_per_%_of_strain_under_uniaxial_stress": {"[1 0 0]": {"r²SCAN": -26, "HSE06": -28, "DD-r²SCAN": -36}, "[0 1 0]": {"r²SCAN": -11, "HSE06": -10, "DD-r²SCAN": -23}}}, "classical_rates_with_an_assumed_prefactor_of_1e13_per_s": {"at_400_°C": {"log10_of_hops_per_s": {"r²SCAN": 9.8, "HSE06": 10.0, "DD-r²SCAN": 10.4}, "factor_at_1_GPa_of_pressure": {"r²SCAN": 0.86, "HSE06": 0.86, "DD-r²SCAN": 0.8}, "range_of_the_methods_in_decades": 0.7}}}, "agreement_of_the_methods": "Each of the defect's volumes and slopes has 3 to 4 methods. Of the 6 that aren't close to zero, they agree on every sign, and their range is a median 31% of the largest size.", "series_in_r²SCAN": {"hydrostatic_pressure": {"volume_change_%": [-1.5, 0.0, 1.5], "pressure_GPa": [3.67, 0.0, -3.39], "lowest_form": {"change_in_formation_energy_meV": [169, 0, -170], "mean_distance_from_Fe_to_its_4_nearest_O_Å": [2.076, 2.076, 2.076]}, "saddle": {"change_in_formation_energy_meV": [197, 0, -202], "mean_distance_from_Fe_to_its_3_nearest_O_Å": [2.014, 2.017, 2.02]}, "barrier_eV": [0.462, 0.433, 0.402]}, "biaxial_strain_on_(0 0 1)": {"strain_%": [-2.0, -1.0, 0.0, 1.0, 2.0], "stress_GPa": [-9.27, -4.41, 0.0, 3.98, 7.53], "volume_change_per_unit_strain": 1.38, "lowest_form": {"change_in_formation_energy_meV": [356, 178, 0, -180, -362], "mean_distance_from_Fe_to_its_4_nearest_O_Å": [2.072, 2.075, 2.076, 2.076, 2.077]}, "saddle": {"change_in_formation_energy_meV": [377, 211, 0, -224, -459], "mean_distance_from_Fe_to_its_3_nearest_O_Å": [2.025, 2.012, 2.017, 2.025, 2.034]}, "barrier_eV": [0.455, 0.466, 0.433, 0.39, 0.336]}, "uniaxial_stress_along_[1 0 0]_unless_another_is_named": {"strain_%": [-1.0, 0.0, 1.0], "stress_GPa": [-4.13, 0.0, 3.83], "volume_change_per_unit_strain": 0.65, "lowest_form": {"direction": ["[0 1 0]", null, "[1 0 0]"], "change_in_formation_energy_meV": [71, 0, -97], "mean_distance_from_Fe_to_its_4_nearest_O_Å": [2.077, 2.076, 2.078]}, "saddle": {"direction": ["[0 1 0]", null, "[1 0 0]"], "change_in_formation_energy_meV": [92, 0, -112], "mean_distance_from_Fe_to_its_3_nearest_O_Å": [2.016, 2.017, 2.023]}, "barrier_eV": [0.454, 0.433, 0.418]}}, "run_times": ["r²SCAN relaxation and search for lower states of the perfect supercell, in the DFT code (180 atoms): 201 s on 16 vCPUs (AMD EPYC).", "r²SCAN relaxation and search for lower states, in the DFT code (181 atoms): 425 s on 16 vCPUs (AMD EPYC 9755).", "r²SCAN relaxations and searches for lower states under strain of the perfect supercell, in the DFT code, 4 runs (180 atoms): 239 to 641 s each on 16 vCPUs (AMD EPYC).", "r²SCAN relaxations and searches for lower states under strain, in the DFT code (181 atoms): 3,698 s on 16 vCPUs (AMD EPYC 9755).", "r²SCAN saddle search and search for lower states, in the DFT code (181 atoms): 4,797 s on 16 vCPUs (Intel Xeon 6975P-C).", "r²SCAN saddle searches and searches for lower states under strain, in the DFT code (181 atoms): 7,889 s on 16 vCPUs (Intel Xeon 6975P-C).", "HSE06 relaxation and search for lower states of the perfect supercell, in the DFT code (180 atoms): 38 s on one H200.", "HSE06 relaxation and search for lower states, in the DFT code (181 atoms): 70 s on one H100.", "HSE06 saddle search and search for lower states, in the DFT code (181 atoms): 119 s on one H100.", "PBEsol relaxation and search for lower states of the perfect supercell, in the DFT code (180 atoms): 111 s on 8 vCPUs (AMD EPYC).", "PBEsol relaxation and search for lower states, in the DFT code (181 atoms): 394 s on 8 vCPUs (AMD EPYC 9755).", "PBEsol saddle search and search for lower states, in the DFT code, 2 runs (181 atoms): 4,121 to 4,744 s each on 8 vCPUs (AMD EPYC 9755).", "DD-r²SCAN relaxation and search for lower states of the perfect supercell, in the DFT code (180 atoms): 55 s on one H200.", "DD-r²SCAN relaxation and search for lower states, in the DFT code (181 atoms): 105 s on one H100.", "DD-r²SCAN saddle search and search for lower states, in the DFT code (181 atoms): 112 s on one H100."]}